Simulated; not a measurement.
{"formula": "La2RhPtGe4", "space_group": "Amm2", "property": "Bader charges", "method": {"name": "r²SCAN, with Bader's analysis of the density", "program": "our DFT code", "known_error": "In our tests on over 100 crystals, our DFT code's and VASP's mean charges of an element differed by 0.01 e in the median, and by about 0.3 e at most, in perchlorates, where our DFT code's match a calculation with all the electrons."}, "notes": ["Sites are numbered by element in the order of the structure's list, and are given only where an element's atoms differ by 0.05 e or more.", "A Bader charge is not an oxidation state: in a salt it's usually smaller, and in an alloy it also counts how the atoms share the space.", "Our own script averages the atoms' charges, and gives any maximum of the density on a bond between two like atoms of a non-metal or metalloid to those atoms.", "Electrons between the atoms, as in an electride, count as an atom's unless the density has a maximum there.", "The values leave out spin–orbit coupling."], "structure": {"cell": {"a": 4.406, "b": 4.402, "c": 17.255}, "sites": [["La", "2a", 0, 0, 0], ["La", "2b", 0.5, 0, 0.2174], ["Rh", "2a", 0, 0, 0.7905], ["Pt", "2b", 0.5, 0, 0.43], ["Ge", "2a", 0, 0, 0.3576], ["Ge", "2a", 0, 0, 0.6497], ["Ge", "2b", 0.5, 0, 0.5726], ["Ge", "2b", 0.5, 0, 0.8565]], "relaxed_in": "r²SCAN", "starting_structure": "a calculated one from the Open Quantum Materials Database"}, "values": {"mean_charges_e": {"La": 1.58, "Rh": -0.92, "Pt": -1.27, "Ge": -0.24}, "charges_of_unlike_sites_e": {"Ge1": 0.14, "Ge2": -0.64, "Ge3": -0.59, "Ge4": 0.14}, "mean_basin_volumes_Å3": {"La": 22.1, "Rh": 20.1, "Pt": 23.3, "Ge": 19.9}}, "ground_state": {"method": "r²SCAN", "program": "our DFT code", "energy_above_hull_meV_per_atom": 0, "magnetic_order": "none"}, "run_times": {"this_property": ["Our DFT code, r²SCAN single point with Bader charges (8 atoms, 540 k-points): 55 s on 4 vCPUs (AMD EPYC)."]}}